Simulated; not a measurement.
{"step": "CH2CO* + O* → CHCO* + OH*", "face": "Ru(10-15)", "about": "Part of a network of reactions for the thermal atomic layer deposition of Ru on itself. The slab was cut from the crystal at rev-vdW-DF2's lattice (a = 2.711, c = 4.276 Å), and is 7.2 Å thick, with its lowest 50% of atoms held. It has narrow (0001) terraces, between steps of both close-packed sorts. In rev-vdW-DF2's tests of this slab with Cl, CO and an adatom, a finer k-mesh than the energies' moved an energy of adsorption by up to 0.01 eV (0.6%), a wider cell (where the site was the same) by 0.01 eV (0.6%), and more held layers by 0.13 eV (7.0%), where the percentages are of those energies' mean size.", "method": "Plane-wave PAW DFT in our DFT code. rev-vdW-DF2 made the structures and vibrations, from starts that learned potentials proposed, and r²SCAN+rVV10, optB88-vdW and RPBE are single points on those structures. optB88-vdW is close kin to rev-vdW-DF2, so their agreement shows little, and RPBE has no dispersion, so it binds large fragments too weakly. A star marks what is adsorbed. Each fragment is alone in its cell on a clean face, where a film that grows is crowded and rough. Energies are electronic, with no zero-point energy unless they say so. The slab is Ru80, with its lowest 40 atoms held, in a cell of 1.35 nm² by 22.5 Å, with a dipole correction. Its k-mesh is 2×2 shifted for structures and 3×3 for energies, which are extrapolated from a Gaussian smearing of 0.2 eV. Each energy had a search for lower electronic states. rev-vdW-DF2's also tested for a magnet, and the other methods have spin only where it found one. Wavenumbers are with the slab held still, so by the reduced mass the stretch of a bond to one of its atoms is too low, by up to about half where that atom is much the lighter. Reactants and products are each at their lowest found, and apart, from runs that aren't among those timed here. Atoms count as bonded within 1.22 times the sum of their covalent radii plus 0.1 Å, and hollows of different stacking aren't told apart.", "search": "The learned potential PET-MAD began 18 scans and 40 guesses with the bonds half made, and refined the lowest, which it also tried at 24 other places. Another learned potential climbed from 32 copies of the lowest tops. DFT tried 3 of the lowest paths, and a lower one may exist. Moves between sites and conformers are taken to be faster than the step. One calculator jumped between all these structures, which is the likely cause of any warning on its trajectory's energy.", "known_errors": ["Against 15 barriers of small molecules on Ru, Rh, Ir and NiAl, derived from measurements (three are those of functionals that match molecular beams, one of them RPBE), the mean absolute error was 0.41 eV (46% of the mean size) in rev-vdW-DF2, 0.50 (55%) in r²SCAN+rVV10, 0.35 (39%) in optB88-vdW and 0.16 (18%) in RPBE. On average rev-vdW-DF2 put the 7 from the gas 0.56 eV (77%) too low, the 5 splittings on the surface 0.29 eV (31%) too low and the 3 recombinations 0.28 eV (22%) too high. In rev-vdW-DF2, 29 differences between them of over 0.2 eV (0.87 on average) were 58% off, and 86% had the right sign. So rev-vdW-DF2 missed our pass mark (0.2 eV and 25%, with differences under 50% off and 85% right in sign). RPBE met it. Trends between faces are barely tested. No measured case had a halogen, a precursor or a large ligand, or was on Mo or a silicide.", "A random 162 steps were searched again on PET-MAD alone, about three times as hard and from another seed. In rev-vdW-DF2 its top was over 0.1 eV lower (about 14% of a typical barrier) in 24, and that much higher in 11. Only 10 of the lower ones were converged saddles that lead to the products, and those were at most 0.5 eV lower.", "As a test of the program alone, VASP made r²SCAN+rVV10 single points on the same structures for 1099 steps of smaller fragments without spin. Its barriers differed from our DFT code's by a mean 0.004 eV (0.6% of their mean size), and by at most 0.03."], "outcome": "The top is a saddle that was converged on DFT's forces, with a negative curvature along its mode. DFT relaxations from its two sides gave the structures before and after it. Those could stop at 0.05 eV/Å, so either may be a shelf and no true minimum.", "top_above_the_reactants_eV": {"r²SCAN+rVV10": 1.83, "optB88-vdW": 1.7, "RPBE": 1.75}, "reaction_energy_eV": {"rev-vdW-DF2": 0.04, "r²SCAN+rVV10": 0.03, "optB88-vdW": 0.09, "RPBE": -0.02, "range": "0.11 eV, of values near zero (0.06 eV without RPBE)", "signs": "too near zero to tell"}, "rates": {"about": "By transition-state theory, at kT/h over the highest in free energy of the top and the two sides, with no tunnelling, diffusion or count of equivalent paths. Where two fragments meet, a constant is per site, and is to be multiplied by both coverages. The adsorbate's atoms vibrate harmonically on a rigid slab, with imaginary modes and those under 50 cm⁻¹ raised to that, which understates the entropy of what is loosely bound.", "°C": [200, 300, 400], "forward": {"rev-vdW-DF2_zero_point_change_to_the_top_eV": -0.15, "rev-vdW-DF2_prefactor_over_the_top_at_300_°C_per_s": "1.0e+13", "log10_rate_constant_per_s": {"rev-vdW-DF2": [-3.6, -0.7, 1.4], "r²SCAN+rVV10": [-4.9, -1.7, 0.5], "optB88-vdW": [-3.5, -0.6, 1.5], "RPBE": [-4.0, -1.0, 1.1], "range": [1.4, 1.1, 1.0], "range_without_RPBE": [1.4, 1.1, 1.0]}}, "backward": {"rev-vdW-DF2_zero_point_change_to_the_top_eV": -0.11, "rev-vdW-DF2_prefactor_over_the_top_at_300_°C_per_s": "1.9e+12", "log10_rate_constant_per_s": {"rev-vdW-DF2": [-4.3, -1.4, 0.6], "r²SCAN+rVV10": [-5.7, -2.5, -0.3], "optB88-vdW": [-3.7, -0.9, 1.0], "RPBE": [-5.3, -2.3, -0.1], "range": [2.0, 1.6, 1.3], "range_without_RPBE": [2.0, 1.6, 1.3]}}}, "in_rev-vdW-DF2": {"apart": {"CH2CO*": "C to 1 Ru; C to 2 Ru; O to 2 Ru", "O*": "O to 2 Ru", "CHCO*": "C to 2 Ru; C to 3 Ru; O to 1 Ru", "OH*": "O to 2 Ru"}, "along_the_path": {"before": {"eV_against_the_top_on_the_structures_mesh": -1.2, "parting_C1–H2_Å": 1.1, "forming_H2–O6_Å": 3.04, "bonded": "C to 1 Ru (×2); O to 1 Ru; O to 2 Ru"}, "top": {"eV_against_the_top_on_the_structures_mesh": 0.0, "parting_C1–H2_Å": 1.37, "forming_H2–O6_Å": 1.25, "bonded": "C to 1 Ru (×2); O to 1 Ru; O to 2 Ru"}, "after": {"eV_against_the_top_on_the_structures_mesh": -1.17, "parting_C1–H2_Å": 3.46, "forming_H2–O6_Å": 0.98, "bonded": "C to 2 Ru; C to 3 Ru; O to 1 Ru; O to 2 Ru"}}, "at_the_top": {"bonds_to_the_slab_Å": {"C1–Ru(s)": [2.05], "C4–Ru(s)": [2.07], "O5–Ru(s)": [2.12], "O6–Ru(s)": [1.97, 2.07]}, "own_bonds_Å": {"C1–H2": 1.37, "C1–H3": 1.1, "C1–C4": 1.41, "C4–O5": 1.28, "H2–O6": 1.25}, "bader_charge_e": -1.32, "bader_charges_e": {"C1": -0.37, "H2": 0.4, "H3": 0.06, "C4": 0.55, "O5": -1.06, "O6": -0.9}, "work_function_eV": {"clean": 4.87, "with_it": 4.93}, "d_band_centre_of_the_bonded_atoms_when_clean_eV": -1.45, "largest_move_of_a_slab_atom_Å": 0.13, "wavenumbers_cm-1": "1428i 117 175 248 287 353 438 448 488 554 623 714 993 1041 1095 1258 1378 2974", "structure_Å": "C1 0.00 0.00 1.33; H2 -0.10 -1.35 1.09; H3 0.15 0.23 2.39; C4 -1.15 0.44 0.64; O5 -2.19 1.03 1.09; O6 -0.07 -2.51 0.63; Ru(s) 1.42 0.35 -0.11; Ru(s) -0.92 0.14 -1.40; Ru(s) -3.24 1.22 -0.74; Ru(s) -0.61 -2.61 -1.37; Ru(s) 1.72 -2.38 -0.17"}}, "run_times": ["a search for a fragment's poses with the learned potential PET-MAD (85 atoms): 430 s on 16 vCPUs (Intel Xeon).", "a search for a step's saddles with the learned potential PET-MAD (86 atoms): 1,495 s on 16 vCPUs (Intel Xeon).", "rev-vdW-DF2 search for a saddle and its ends in our DFT code, with the learned potential PET-MAD choosing the steps, 2 runs (86 atoms): 1,663 to 3,224 s each on 16 vCPUs (AMD EPYC, Intel Xeon).", "rev-vdW-DF2 relaxation of a slab in our DFT code (80 atoms): 45 s on 16 vCPUs (AMD EPYC).", "rev-vdW-DF2 single point on a slab in our DFT code, with a search for lower electronic states, 3 runs (80 to 86 atoms): 29 to 844 s each on 16 vCPUs (AMD EPYC, Intel Xeon).", "r²SCAN+rVV10 single point on a slab in our DFT code, with a search for lower electronic states, 2 runs (80 to 86 atoms): 156 to 911 s each on 16 vCPUs (AMD EPYC, Intel Xeon).", "optB88-vdW single point on a slab in our DFT code, with a search for lower electronic states, 2 runs (80 to 86 atoms): 54 to 93 s each on 16 vCPUs (AMD EPYC, Intel Xeon).", "RPBE single point on a slab in our DFT code, with a search for lower electronic states, 2 runs (80 to 86 atoms): 37 to 161 s each on 16 vCPUs (AMD EPYC, Intel Xeon).", "searches for saddles and their ends with a learned potential, and not DFT (86 atoms): 11 s on one shared H100.", "rev-vdW-DF2 force constants of an adsorbate by finite differences in our DFT code (86 atoms): 890 s on 16 vCPUs (AMD EPYC)."]}